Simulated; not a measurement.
{"material": "amorphous SiO₂/largely crystalline HfO₂ with an oxide layer of 50% Dy and 50% Ga", "family": "dipole layers between amorphous silica and largely crystalline hafnia", "design": {"dopant": "Ga", "codopant": "Dy", "share": 50}, "added_cations_1e14_per_cm2": {"Dy": 3.63, "Ga": 3.63}, "method": "Learned potentials made this structure. NEP89 quenched the two films, and PET-MAD relaxed them, and then, with every mass set to 25 u, melted the middle of the stack at 5000 K, held it at 3200 K for 4.5 ps, cooled it to 1400 K in 9 ps and then to 100 K, and relaxed it. r²SCAN in our DFT code at 500 eV (PAW, Γ point, dipole correction) then relaxed it for up to 12 steps, towards 0.12 eV/Å. Atoms tagged 0 stayed where the potentials put them, and those tagged 2 moved as one body. The undoped stacks' and crystalline oxides' values were calculated beforehand in our DFT code, with the same PAW files. A threshold shift is the vacuum step of a blank, which is the same stack with a layer of HfO₂, less this stack's. The learned potential is poor for open 4f shells, so it melted Y in place of Dy, and only the DFT relaxation tells the two apart. There Dy is trivalent, with its 4f electrons held in the core, so their levels are left out of the gap.", "check_against_measurements": "This method missed its check: for six elements, differences between mean shifts were 0.32 V off, where 0.25 was allowed and predicting no change gives 0.44. That supports a large change's direction, and not its size. The other quantities are unchecked. Measured with Dy alone, in other stacks: about −0.25 V from a 1 nm cap, of which an unknown share reached the interface (Van Elshocht et al., Journal of Vacuum Science and Technology B 27, 209, 2009). No measured shift was compared for Ga.", "limits": "There is no silicon channel, gate metal or fixed charge, and the layer was put at the interface by hand. The potentials have no explicit long-range electrostatics. PET-MAD's energies favour large dipoles more than r²SCAN's do, so it probably exaggerates differences between layers. The slab's free faces can set its gap. The melt's height is fixed by an assumed volume for each oxide, which the added thickness mostly repeats.", "note": "This is one small glass. Its step scatters from glass to glass by 0.6 to 1.2 V, depending on the layer, so only the mean of many is a prediction. A state's shares are as our DFT code divides it among the atoms, and another division would give other shares.", "caution": "Some of these results are doubtful; see the notes after them.", "zero_of_the_shifts": "The blank only adds HfO₂ to HfO₂, which should shift nothing, yet its vacuum step lies 0.26 ± 0.05 V from that of the stack with no layer, for an unknown cause. So the zero of these shifts is unsure by about that much, and those from the blank were mostly more negative than the measured ones. This layer's mean shift is negative from the blank and positive from the stack with no layer, so the calculation doesn't show which way it moves a threshold.", "threshold_shift_of_all_cells_V": {"mean": -0.204, "standard_error": 0.069, "cells": 127, "mean_from_the_stack_with_no_layer": 0.061}, "r2SCAN": {"vacuum_step_hafnia_less_silica_eV": -0.814, "slab_gap_eV": 4.214, "highest_filled_state_shares": {"O": 0.95, "Si": 0.01, "Hf": 0.02, "Ga": 0.0, "Dy": 0.01}, "lowest_empty_state_shares": {"O": 0.59, "Si": 0.07, "Hf": 0.16, "Ga": 0.14, "Dy": 0.04}, "threshold_shift_V": -0.152, "largest_force_left_eV_per_angstrom": 0.103, "dopants": {"Dy": {"effective_coordination_number": 6.11, "oxygen_bond_angstrom": 2.293, "share_of_its_oxygens_on_Si": 0.21, "share_of_its_oxygens_on_Hf": 0.74}, "Ga": {"effective_coordination_number": 3.91, "oxygen_bond_angstrom": 1.854, "share_of_its_oxygens_on_Si": 0.33, "share_of_its_oxygens_on_Hf": 0.67}}, "Si_O_Si_bridges": 44, "oxygens_on_one_Si": 9, "O_O_bonds": 0}, "HSE06_on_that_structure": {"vacuum_step_hafnia_less_silica_eV": -0.889, "slab_gap_eV": 5.243}, "structure_from_the_learned_potentials": {"cell_angstrom": [10.5, 10.5, 29.0], "elements": "O Si Si Si O O O Si O O O O O O O Si O O Si Si O O Si O O Si O O Si O Si O Si O Si O O O Si O O O O O Si Si O O O Si O O O O Si O O Si O O O O O Si O Si O Si Si Si O O O O Hf O O O Hf Hf O Hf O Hf Hf O O Hf O O O O Hf O O O O Hf Hf O O O Hf O O Hf O O O O Hf O Hf Hf O O Hf Hf Hf O O O O O O O O O Hf O O Hf Hf Hf Hf O O O O Hf O O O O O Ga Ga Ga O O Dy O Dy O O O O O Ga Dy O Dy O O", "tags": "00010101100101010011101101110001011110000001000010010101011110101100010112121211111222221212111212222222112122211212121121221211112122121122211111111111111111111111", "positions_angstrom": [[7.743, 0.365, 5.621], [9.655, 6.299, 8.24], [7.18, 1.645, 6.496], [9.194, 6.664, 11.373], [1.966, 5.513, 5.823], [2.762, 4.018, 9.735], [10.245, 7.582, 7.455], [2.802, 9.504, 10.304], [4.395, 9.594, 10.639], [6.762, 8.245, 5.427], [7.498, 1.3, 8.074], [2.216, 0.415, 10.822], [8.402, 5.485, 7.589], [10.175, 0.77, 11.158], [0.429, 5.288, 8.162], [5.167, 2.765, 11.935], [3.124, 0.401, 6.848], [3.268, 7.054, 7.586], [1.328, 8.094, 12.46], [4.9, 5.505, 11.142], [7.933, 7.672, 11.418], [9.973, 4.476, 5.87], [6.824, 7.615, 12.595], [3.817, 9.008, 17.69], [5.882, 6.712, 7.414], [3.15, 7.208, 14.938], [0.04, 7.177, 12.117], [7.0, 10.084, 10.203], [1.796, 0.036, 7.718], [5.55, 1.588, 6.297], [4.544, 6.226, 8.172], [2.214, 8.246, 11.109], [3.195, 3.532, 8.264], [9.431, 6.528, 9.796], [2.502, 3.792, 11.374], [3.572, 2.595, 11.799], [9.673, 4.26, 14.489], [1.057, 1.199, 8.612], [6.973, 10.341, 8.623], [4.412, 6.795, 5.288], [4.245, 4.676, 7.79], [9.366, 8.758, 5.436], [4.045, 2.17, 8.373], [5.637, 4.012, 10.943], [7.913, 9.271, 6.016], [8.308, 4.665, 6.192], [7.144, 5.593, 5.389], [2.264, 9.379, 8.763], [1.512, 4.099, 12.781], [2.872, 6.86, 6.008], [5.365, 10.351, 8.265], [4.816, 6.354, 9.76], [7.734, 9.245, 7.665], [5.686, 6.48, 12.22], [6.051, 6.814, 5.802], [1.04, 2.824, 10.869], [7.751, 3.126, 6.166], [10.219, 0.2, 12.759], [8.769, 10.088, 13.095], [5.769, 1.179, 11.866], [8.896, 7.668, 19.025], [1.903, 3.441, 7.252], [3.58, 2.996, 14.741], [0.908, 4.65, 6.729], [3.46, 5.169, 11.784], [5.766, 10.134, 11.269], [0.64, 10.018, 6.747], [0.274, 8.526, 6.255], [4.538, 0.976, 7.415], [0.984, 1.311, 10.28], [1.712, 7.989, 5.618], [2.248, 7.369, 16.235], [8.013, 0.467, 15.735], [2.113, 5.863, 21.891], [5.004, 2.151, 19.504], [10.086, 2.368, 21.685], [6.189, 9.192, 12.57], [2.114, 9.364, 21.894], [4.127, 1.674, 16.149], [10.126, 9.366, 19.57], [6.086, 7.759, 20.053], [10.055, 5.919, 19.575], [8.086, 2.214, 13.385], [3.58, 9.362, 23.292], [6.244, 0.619, 22.19], [7.359, 2.37, 21.892], [4.831, 5.868, 21.708], [6.244, 7.617, 22.19], [0.632, 2.331, 17.98], [4.874, 0.616, 23.664], [1.085, 9.391, 18.177], [7.69, 4.119, 23.708], [7.334, 0.784, 17.599], [3.455, 0.499, 19.754], [8.704, 4.579, 19.141], [7.356, 9.369, 21.895], [3.276, 5.567, 18.358], [3.579, 2.362, 23.292], [8.836, 2.368, 23.272], [10.129, 7.618, 23.639], [7.688, 0.62, 23.707], [10.085, 5.867, 21.685], [3.578, 5.862, 23.29], [4.831, 9.368, 21.708], [6.946, 2.398, 18.866], [1.804, 4.155, 18.051], [2.431, 7.612, 23.708], [6.492, 9.167, 17.594], [2.432, 4.113, 23.708], [4.875, 7.614, 23.665], [1.0, 0.613, 22.173], [3.268, 2.673, 18.325], [7.29, 0.596, 13.932], [1.0, 4.112, 22.17], [6.045, 0.439, 20.14], [2.431, 0.612, 23.713], [5.222, 4.385, 14.864], [8.836, 5.866, 23.272], [2.201, 7.593, 18.205], [0.741, 5.984, 17.997], [10.13, 4.114, 23.64], [5.486, 4.152, 19.964], [10.127, 0.617, 23.64], [4.875, 4.116, 23.666], [3.549, 7.711, 19.779], [4.832, 2.369, 21.709], [0.625, 0.627, 20.054], [6.218, 6.182, 18.048], [1.974, 0.816, 18.407], [0.79, 7.628, 20.057], [2.114, 2.361, 21.894], [4.809, 6.026, 19.558], [0.999, 7.614, 22.17], [8.835, 9.367, 23.272], [4.732, 9.449, 19.51], [7.358, 5.868, 21.893], [8.611, 2.512, 17.151], [5.28, 0.277, 15.193], [7.69, 7.617, 23.707], [6.244, 4.118, 22.191], [10.085, 9.367, 21.685], [3.534, 5.591, 14.768], [5.226, 0.913, 17.757], [8.754, 0.173, 18.868], [8.785, 5.276, 12.15], [2.215, 4.222, 14.459], [5.018, 9.222, 16.278], [7.165, 7.692, 18.495], [2.261, 7.491, 13.613], [5.722, 3.287, 13.351], [9.83, 3.256, 12.486], [0.808, 4.199, 19.945], [9.456, 2.429, 19.439], [1.384, 3.933, 16.064], [7.073, 4.968, 15.368], [7.588, 7.174, 13.941], [4.577, 7.959, 15.044], [5.389, 3.341, 16.535], [8.34, 5.464, 14.113], [7.195, 4.209, 17.568], [0.143, 1.475, 13.689], [10.185, 2.432, 15.72], [0.83, 9.549, 12.925], [2.415, 0.803, 16.464]]}, "structure_after_r2SCAN": {"cell_angstrom": [10.5, 10.5, 29.0], "elements": "O Si Si Si O O O Si O O O O O O O Si O O Si Si O O Si O O Si O O Si O Si O Si O Si O O O Si O O O O O Si Si O O O Si O O O O Si O O Si O O O O O Si O Si O Si Si Si O O O O Hf O O O Hf Hf O Hf O Hf Hf O O Hf O O O O Hf O O O O Hf Hf O O O Hf O O Hf O O O O Hf O Hf Hf O O Hf Hf Hf O O O O O O O O O Hf O O Hf Hf Hf Hf O O O O Hf O O O O O Ga Ga Ga O O Dy O Dy O O O O O Ga Dy O Dy O O", "tags": "00010101100101010011101101110001011110000001000010010101011110101100010112121211111222221212111212222222112122211212121121221211112122121122211111111111111111111111", "positions_angstrom": [[7.743, 0.365, 5.621], [9.655, 6.299, 8.24], [7.18, 1.645, 6.496], [9.001, 6.731, 11.305], [1.966, 5.513, 5.823], [2.738, 4.084, 9.708], [10.245, 7.582, 7.455], [2.693, 9.48, 10.313], [4.292, 9.428, 10.571], [6.762, 8.245, 5.427], [7.498, 1.3, 8.074], [2.184, 0.42, 10.83], [8.402, 5.485, 7.589], [10.094, 0.775, 11.053], [0.429, 5.288, 8.162], [5.013, 2.672, 11.895], [3.124, 0.401, 6.848], [3.268, 7.054, 7.586], [1.061, 8.196, 12.424], [4.864, 5.467, 11.152], [7.7, 7.682, 11.287], [9.973, 4.476, 5.87], [6.702, 7.645, 12.564], [3.488, 9.321, 17.464], [5.882, 6.712, 7.414], [2.926, 7.364, 14.833], [-0.231, 7.281, 12.132], [6.941, 10.04, 10.19], [1.796, 0.036, 7.718], [5.55, 1.588, 6.297], [4.544, 6.226, 8.172], [1.944, 8.289, 11.067], [3.195, 3.532, 8.264], [9.394, 6.594, 9.765], [2.399, 3.831, 11.327], [3.421, 2.596, 11.746], [9.416, 4.27, 14.274], [1.057, 1.199, 8.612], [6.973, 10.341, 8.623], [4.412, 6.795, 5.288], [4.245, 4.676, 7.79], [9.366, 8.758, 5.436], [4.045, 2.17, 8.373], [5.569, 3.959, 11.011], [7.913, 9.271, 6.016], [8.308, 4.665, 6.192], [7.144, 5.593, 5.389], [2.264, 9.379, 8.763], [1.325, 4.292, 12.592], [2.872, 6.86, 6.008], [5.365, 10.351, 8.265], [4.814, 6.319, 9.771], [7.734, 9.245, 7.665], [5.626, 6.398, 12.291], [6.051, 6.814, 5.802], [0.997, 2.83, 10.787], [7.751, 3.126, 6.166], [9.975, 0.304, 12.681], [8.498, 10.249, 12.996], [5.538, 1.09, 11.689], [8.476, 8.052, 18.784], [1.903, 3.441, 7.252], [3.216, 3.195, 14.466], [0.908, 4.65, 6.729], [3.44, 5.142, 11.827], [5.641, 10.032, 11.176], [0.64, 10.018, 6.747], [0.274, 8.526, 6.255], [4.538, 0.976, 7.415], [0.948, 1.3, 10.266], [1.712, 7.989, 5.618], [1.968, 7.627, 16.068], [7.722, 1.088, 15.408], [1.648, 6.259, 21.657], [4.586, 2.533, 19.272], [9.621, 2.764, 21.45], [6.009, 9.164, 12.519], [1.649, 9.76, 21.66], [3.731, 1.882, 15.891], [9.694, 9.744, 19.321], [5.674, 8.176, 19.794], [9.617, 6.304, 19.342], [7.878, 2.334, 12.613], [3.114, 9.758, 23.057], [5.779, 1.016, 21.955], [6.894, 2.767, 21.658], [4.366, 6.265, 21.473], [5.779, 8.013, 21.956], [0.212, 2.722, 17.809], [4.409, 1.012, 23.43], [0.699, 9.772, 17.971], [7.224, 4.516, 23.474], [6.941, 1.195, 17.293], [3.021, 0.871, 19.559], [8.249, 4.975, 18.937], [6.891, 9.765, 21.66], [2.858, 5.93, 18.198], [3.114, 2.758, 23.057], [8.371, 2.764, 23.038], [9.663, 8.014, 23.405], [7.223, 1.016, 23.473], [9.62, 6.263, 21.45], [3.113, 6.259, 23.055], [4.366, 9.764, 21.474], [6.543, 2.742, 18.629], [1.392, 4.538, 17.866], [1.966, 8.008, 23.474], [6.232, 9.541, 17.232], [1.966, 4.509, 23.473], [4.41, 8.01, 23.43], [0.534, 1.009, 21.938], [2.837, 3.049, 18.182], [7.028, 0.962, 13.595], [0.534, 4.509, 21.935], [5.612, 0.82, 19.92], [1.966, 1.008, 23.478], [4.932, 4.464, 14.568], [8.371, 6.263, 23.038], [1.799, 7.961, 18.011], [0.329, 6.361, 17.773], [9.664, 4.51, 23.406], [5.093, 4.543, 19.698], [9.662, 1.013, 23.406], [4.41, 4.512, 23.431], [3.12, 8.094, 19.582], [4.367, 2.766, 21.474], [0.164, 1.012, 19.828], [5.802, 6.576, 17.793], [1.546, 1.224, 18.243], [0.347, 8.014, 19.824], [1.649, 2.757, 21.659], [4.409, 6.42, 19.323], [0.534, 8.01, 21.935], [8.37, 9.763, 23.038], [4.297, 9.847, 19.307], [6.893, 6.264, 21.658], [8.244, 2.934, 16.974], [4.91, 0.501, 15.002], [7.224, 8.013, 23.472], [5.779, 4.514, 21.956], [9.619, 9.763, 21.45], [3.307, 5.753, 14.724], [4.809, 1.245, 17.558], [8.357, 0.546, 18.536], [8.575, 5.326, 12.004], [1.907, 4.489, 14.311], [4.709, 9.46, 16.06], [6.755, 8.085, 18.233], [2.027, 7.544, 13.504], [5.531, 2.908, 13.418], [9.7, 3.351, 12.232], [0.351, 4.594, 19.731], [8.992, 2.822, 19.21], [1.054, 4.241, 15.887], [6.758, 5.049, 15.088], [7.564, 7.273, 13.858], [4.337, 8.133, 14.882], [4.984, 3.584, 16.306], [8.133, 5.503, 13.946], [6.757, 4.561, 17.373], [-0.142, 1.613, 13.574], [9.896, 2.603, 15.612], [0.581, 9.646, 12.918], [1.948, 1.193, 16.282]]}, "notes_on_the_results": {"known_limit": "Where our DFT code holds a lanthanide's 4f shell in the core, it uses pslibrary's PAW files with an added f projector. That projector was set by agreement with VASP, so a repeat in VASP isn't wholly independent. "}, "run_times": ["melt and quench of 2 cells with the learned potential PET-MAD, 64 runs (164 atoms): 2,379 to 7,115 s each on 4 vCPUs (AMD EPYC, Intel Xeon).", "r²SCAN relaxation in our DFT code, 128 runs (164 atoms): 133 to 1,207 s each on 16 vCPUs (AMD EPYC, Intel Xeon).", "HSE06 single point in our DFT code, 4 runs (164 atoms): 446 to 975 s each on 16 vCPUs (AMD EPYC, Intel Xeon)."]}